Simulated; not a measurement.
{"formula": "RbAgRuBr6", "space_group": "C2", "property": "effective masses", "method": {"name": "r²SCAN+rVV10 without spin–orbit coupling or phonons, as the bare bands' conductivity masses, averaged over each edge's carriers at 300 K", "program": "The DFT code and BoltzTraP2 26.3.1"}, "notes": ["A carrier's mass is the harmonic mean over directions.", "The distance to the next band is the least at one k-point, among the states within 0.1 eV of the edge.", "The moments are held in their order, which a real crystal may have lost at 300 K. Another order, even of nearly the same energy, can halve or double a heavy mass.", "Values are capped at 50 mₑ. A heavier mass is only rough, and the interpolation's noise can make it far too light.", "The remaining notes are on the crystal's structure and ground state.", "Without a U, the gap in r²SCAN+rVV10 of a compound with moments on an open d shell can be several times too narrow.", "r²SCAN+rVV10 can choose the wrong magnetic order, or give one to a crystal that really has none."], "caution": "Some of these results are doubtful; see the notes after them.", "structure": {"cell": {"a": 7.191, "b": 11.698, "c": 7.161, "beta": 91.46}, "sites": [["Rb", "2a", 0, 0, 0], ["Ag", "2b", 0, 0.6842, 0.5], ["Ru", "2b", 0, 0.3323, 0.5], ["Br", "4c", 0.1472, 0.485, 0.6905], ["Br", "4c", 0.1713, 0.1866, 0.6916], ["Br", "4c", 0.2385, 0.821, 0.7245]], "relaxed_in": "r²SCAN+rVV10", "starting_structure": "a calculated one from the Alexandria database"}, "values": {"electron_mass_mₑ": 21, "electron_masses_by_direction_mₑ": {"normal to the bc plane": 10, "along c": 39, "along b": 47}, "electron_density_of_states_mass_mₑ": 9.5, "effective_density_of_conduction_states_at_300_K_per_cm3": 7.3e+20, "distance_to_the_next_conduction_band_of_its_spin_eV": 0.0, "hole_mass_mₑ": 4.7, "hole_masses_by_direction_mₑ": {"along a": 1.7, "along c": 40, "along b": "over 50"}, "hole_density_of_states_mass_mₑ": 6.2, "effective_density_of_valence_states_at_300_K_per_cm3": 3.9e+20, "distance_to_the_next_valence_band_of_its_spin_eV": 0.11}, "ground_state": {"method": "r²SCAN+rVV10", "program": "dft", "energy_above_hull_meV_per_atom": 81, "magnetic_order": "antiferromagnetic"}, "notes_on_the_results": {"notes": ["Holes: 1.69 mₑ along a, 39.9 along c and 59 along b, with a harmonic mean of 4.73. Their density-of-states mass, with all bands and valleys, is 6.22 mₑ. At the edge's own wavevector, the next band of its spin lies 0.20 eV lower. Among the states within 0.1 eV of the edge, that vertical distance falls to about 0.11 eV.", "The gap of these bands, 0.29 eV, is well under HSE06's, 1.25, so their edges may be other states than the real ones, or have other shapes.", "The magnetic cell is twice as large as the crystal's primitive cell. That folds the bands, so the next band can be the same one, brought from another wavevector.", "The remaining notes are on the crystal's structure and ground state.", "The crystal's relaxation began in space group P312 with 9 atoms in the primitive cell, and didn't keep that symmetry.", "The ground state leaves out spin–orbit coupling, which is strong on Ru, and can change or remove the moments, and with them the order and any gap."], "on_the_method": {"known_error": "We have no test on magnets or on bands as narrow as its electrons' and holes', whose masses depend strongly on the functional, and whose real carriers often hop as small polarons."}}, "run_times": {"this_property": ["r²SCAN+rVV10 single point with band energies, 5 runs (18 atoms, 96 k-points, spin-polarised): from 58 s (bands at 33 k-points) to 3.0 min (bands at 320 k-points) on 16 vCPUs (Intel Xeon), summing to 10 min.", "BoltzTraP2, band interpolation and Boltzmann transport (18 atoms, 14 bands, 238 irreducible k-points): 5 s on 4 vCPUs (Intel Xeon).", "Together these used 2.7 vCPU-hours."]}}